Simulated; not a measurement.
{"formula": "Sm2Ru5Ga9", "space_group": "I4/mmm", "property": "Bader charges", "method": {"name": "r²SCAN, with Bader's analysis of the density", "program": "our DFT code", "known_error": "In our tests on ten compounds of lanthanides with 4f in the core, our DFT code's charge on the lanthanide was 0.03 to 0.08 e higher than VASP's, and no other element's differed by more."}, "notes": ["Sites are numbered by element in the order of the structure's list, and are given only where an element's atoms differ by 0.05 e or more.", "A Bader charge is not an oxidation state: in a salt it's usually smaller, and in an alloy it also counts how the atoms share the space.", "Our own script averages the atoms' charges, and gives any maximum of the density on a bond between two like atoms of a non-metal or metalloid to those atoms.", "Electrons between the atoms, as in an electride, count as an atom's unless the density has a maximum there.", "The remaining notes are on the crystal's structure and ground state.", "Sm is calculated as trivalent, with its 4f electrons held in the core, so their moment and levels are left out. Its PAW file is pslibrary's, regenerated with an added f projector that was set by agreement with VASP."], "values": {"mean_charges_e": {"Sm": 1.45, "Ru": -0.72, "Ga": 0.07}, "charges_of_unlike_sites_e": {"Ru1": -0.98, "Ru2": -0.76, "Ru3": -0.55, "Ga1": -0.02, "Ga2": 0.09}, "mean_basin_volumes_Å3": {"Sm": 17.3, "Ru": 18.5, "Ga": 14.3}}, "structure": {"cell": {"a": 6.156, "c": 13.508}, "sites": [["Sm", "4c", 0, 0.5, 0], ["Ru", "2a", 0, 0, 0], ["Ru", "4d", 0, 0.5, 0.25], ["Ru", "4e", 0, 0, 0.3212], ["Ga", "2b", 0, 0, 0.5], ["Ga", "16m", 0.2085, 0.2085, 0.1507]], "relaxed_in": "r²SCAN", "starting_structure": "a measured one from the Crystallography Open Database"}, "ground_state": {"method": "r²SCAN", "program": "our DFT code", "energy_above_hull_meV_per_atom": 0, "magnetic_order_without_4f_moments": "none"}, "run_times": {"this_property": ["Our DFT code, r²SCAN single point with Bader charges (16 atoms, 392 k-points): 73 s on 4 vCPUs (AMD EPYC)."]}}